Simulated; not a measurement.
{"formula": "LaMnN2", "space_group": "Pmmn", "property": "Bader charges", "method": {"name": "r²SCAN, with Bader's analysis of the density", "program": "our DFT code", "known_error": "In our tests on over 100 crystals, our DFT code's and VASP's mean charges of an element differed by 0.01 e in the median, and by about 0.3 e at most, in perchlorates, where our DFT code's match a calculation with all the electrons."}, "notes": ["Sites are numbered by element in the order of the structure's list, and are given only where an element's atoms differ by 0.05 e or more.", "A Bader charge is not an oxidation state: in a salt it's usually smaller, and in an alloy it also counts how the atoms share the space.", "Our own script averages the atoms' charges, and gives any maximum of the density on a bond between two like atoms of a non-metal or metalloid to those atoms.", "The remaining notes are on the crystal's structure and ground state.", "r²SCAN can choose the wrong magnetic order, or give one to a crystal that really has none."], "caution": "The crystal's structure or ground state is in some doubt; see the notes after the results.", "structure": {"origin_choice": 2, "cell": {"a": 3.547, "b": 3.896, "c": 7.774}, "sites": [["La", "2a", 0.25, 0.25, 0.1693], ["Mn", "2a", 0.25, 0.25, 0.5868], ["N", "2a", 0.25, 0.25, 0.8485], ["N", "2b", 0.25, 0.75, 0.5649]], "relaxed_in": "r²SCAN", "starting_structure": "a calculated one, made by putting other elements into a structure from the Materials Project or the Crystallography Open Database and relaxing it with the learned potential PET-OMat"}, "values": {"mean_charges_e": {"La": 1.83, "Mn": 1.42, "N": -1.62}, "charges_of_unlike_sites_e": {"N1": -1.69, "N2": -1.56}, "mean_basin_volumes_Å3": {"La": 18.4, "Mn": 9.0, "N": 13.1}}, "ground_state": {"method": "r²SCAN", "program": "our DFT code", "energy_above_hull_meV_per_atom": 0, "magnetic_order": "antiferromagnetic"}, "notes_on_the_results": {"notes": ["The remaining notes are on the crystal's structure and ground state.", "Without a U, the gap in r²SCAN of a compound with moments on an open d shell can be several times too narrow."]}, "run_times": {"this_property": ["Our DFT code, r²SCAN single point with Bader charges (16 atoms, 192 k-points, spin-polarised): 20 s on 16 vCPUs (AMD EPYC)."]}}